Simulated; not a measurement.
{"material": "amorphous Fe₇₄B₁₅Nb₁₁", "nominal_atomic_percent": {"B": 15.0, "Fe": 74.0, "Nb": 11.0}, "how_its_cells_were_made": "The learned potential PET-OMat-S 1.0 cooled 4 melts of about 100 atoms (starting temperature 3000 to 3900 K) at 82 to 110 K/ps, with its pressure corrected to DFT's, to 45% of their starting temperature, and then to 300 K in a few ps. VASP, in r²SCAN at one k-point, with collinear spin from a ferromagnetic start, then relaxed each glass's atoms and volume at 0 K. So fast a quench leaves more disorder than a real glass has, and the composition may really crystallise or unmix.", "cell": "Number 4 of 4. One cell's values scatter about the glass's.", "atoms_in_the_cell": {"B": 15, "Fe": 74, "Nb": 11}, "structure": {"method": "A learned potential's quench, relaxed in r²SCAN by VASP.", "cubic_cell_side_angstrom": 10.501, "positions_angstrom": {"B": [[5.62, 3.8, 6.13], [10.42, 4.12, 3.44], [1.47, 3.7, 0.78], [7.11, 0.11, 4.14], [4.96, 3.52, 7.85], [2.57, 0.87, 2.2], [5.32, 10.2, 9.34], [4.93, 9.05, 6.12], [1.59, 4.52, 8.19], [6.68, 6.4, 4.49], [2.67, 0.94, 4.03], [6.69, 2.03, 0.4], [9.45, 6.5, 9.7], [8.9, 2.69, 8.58], [0.77, 8.31, 1.62]], "Fe": [[4.82, 6.64, 9.51], [4.07, 7.59, 7.19], [1.89, 8.77, 7.65], [0.88, 5.77, 6.58], [6.2, 6.94, 2.58], [0.62, 1.37, 1.13], [0.64, 5.29, 9.93], [6.09, 8.38, 0.11], [8.34, 8.69, 6.96], [9.8, 1.89, 3.58], [4.69, 8.06, 4.37], [0.73, 7.96, 9.89], [8.75, 4.32, 9.91], [10.19, 7.36, 7.86], [4.31, 8.09, 1.67], [5.46, 5.46, 7.56], [1.56, 2.68, 2.98], [2.55, 7.02, 5.49], [1.22, 3.26, 6.59], [9.89, 9.67, 0.86], [8.61, 8.55, 9.58], [3.24, 4.14, 2.01], [5.5, 1.74, 6.88], [3.17, 0.55, 9.35], [7.38, 4.93, 5.75], [6.42, 7.4, 6.19], [9.1, 10.45, 5.27], [9.33, 0.93, 9.67], [6.2, 4.33, 9.68], [0.48, 6.24, 4.2], [3.6, 8.74, 9.59], [5.25, 1.94, 9.27], [4.27, 10.33, 7.47], [7.22, 3.96, 1.35], [6.59, 1.61, 2.63], [8.61, 1.83, 1.21], [0.95, 1.3, 5.26], [1.74, 0.74, 7.33], [2.02, 7.93, 3.27], [4.13, 2.05, 2.99], [4.75, 5.72, 5.29], [9.82, 8.2, 3.31], [6.06, 8.63, 8.17], [2.79, 9.68, 5.48], [6.65, 9.98, 5.99], [9.03, 6.71, 5.71], [0.39, 8.53, 5.61], [10.1, 10.1, 7.6], [9.99, 6.81, 1.18], [3.26, 4.81, 6.92], [5.0, 0.4, 4.61], [9.61, 1.96, 6.78], [0.98, 10.3, 9.58], [8.57, 10.41, 2.75], [3.62, 6.15, 3.21], [7.21, 3.42, 7.68], [3.11, 2.51, 8.02], [2.2, 9.63, 1.01], [5.07, 3.01, 1.03], [2.34, 6.52, 8.51], [9.78, 4.1, 5.33], [8.02, 8.29, 1.65], [1.13, 5.24, 2.19], [9.62, 4.55, 7.67], [2.86, 2.13, 0.59], [8.25, 3.51, 3.36], [7.54, 6.26, 0.38], [6.13, 9.51, 2.65], [3.57, 9.81, 3.11], [5.1, 5.54, 1.11], [7.29, 10.47, 0.33], [9.97, 3.71, 1.46], [7.6, 8.41, 4.27], [2.15, 4.54, 4.56]], "Nb": [[5.66, 4.21, 3.5], [0.8, 10.22, 3.28], [3.63, 2.55, 5.48], [7.67, 6.3, 8.2], [4.71, 0.3, 0.97], [8.58, 5.85, 3.13], [3.44, 4.3, 9.75], [7.45, 0.59, 8.15], [2.51, 6.72, 0.75], [7.3, 2.16, 5.25], [0.7, 2.64, 9.26]]}}, "density": {"method": "The volume that VASP's r²SCAN gave after the learned potential's quench.", "known_error": "Against 31 measured amorphous metals it was 3% high on average, and its root-mean-square error in a change was 9%.", "g_per_cm3": 7.62}}